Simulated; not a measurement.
{"material": "Au(111) on Hf-ended HfB₂(0001) (aluminium diboride structure)", "family": "metal films on borides", "design": {"metal": "Au(111)", "substrate": "HfB2(0001):Hf"}, "interface": "Au(111) on Hf-ended HfB₂(0001) (aluminium diboride structure)", "metal_structure": "fcc", "model": "A clean film on a clean face, at 0 K. It is strained to a common cell with at least six of its atoms to a layer, and never to a smaller one or a multiple of that, even where the two lattices match, so it usually meets the face at many different sites. The work of adhesion is the work to part them, or twice the metal's surface energy if that is less. The contact angle follows from it by the Young–Dupré equation.", "method": "r²SCAN+rVV10 with PAW at 450 eV, in the DFT code. The learned potential PET-MAD searched for the face's reconstruction and the film's placing, and DFT relaxed the lowest that it found, with the ceramic's lower half held and the film's outer layers rigid. There is no dipole correction. Each material's crystal and surface energy, and an insulator's band edges, were calculated once beforehand, and aren't among this design's timed runs.", "check_against_measurements": {"summary": "The work of adhesion was compared with published wetting, mostly read at second hand (Samsonov 1973, Passerone 2006 and 2007, and others). Nearly all is of liquid drops, whose works were divided by 0.78, the median ratio of the liquids' measured tensions to the calculated surface energies. On 18 pairs, changes were 1.21 J/m² off, against 1.36 for predicting none. All 18 were calculated to wet fully, though 13 were measured at over 90°, perhaps on oxidised faces. Each value is then twice the metal's surface energy, whatever the substrate. With one disputed pair, Cu on TiB₂, the method is no better than predicting no change. The height is unchecked. Those pairs are all on TiB₂, ZrB₂ and HfB₂, so the other borides are unchecked, as are films of Sb, Bi and compounds.", "properties": {"work of adhesion": {"bar": "missed, with an error in a change of 1.21 J/m² where at most 0.45 was allowed, and 55% of signs right where 80% were needed", "least_change_taken_as_resolved": "1.3 J/m²"}}}, "caution": "Some of these results are doubtful; see the notes after them.", "work_of_adhesion_J_per_m2": 2.45, "work_to_part_J_per_m2": 4.36, "work_to_part_before_sides_relax_J_per_m2": 4.65, "work_to_part_by_PET_MAD_J_per_m2": 3.9, "contact_angle_degrees": 0, "metal_surface_energy_J_per_m2": 1.22, "ceramic_surface_energy_mean_of_both_faces_J_per_m2": 4.41, "first_layer_above_highest_ceramic_atom_angstrom": 2.28, "first_layer_to_nearest_ceramic_atom": {"Au–Hf": {"least_angstrom": 2.79, "mean_angstrom": 2.82}, "Au–B": {"least_angstrom": 3.9, "mean_angstrom": 4.01}}, "area_angstrom2": 85.0, "film_principal_strains": [0.0396, -0.0644], "angle_as_laid_between_film_shortest_in_plane_bond_and_face_shortest_repeat_degrees": 27.5, "k_mesh": [5, 2, 1], "structure_relaxed_by_PET_MAD": {"cell_angstrom": [[4.699, 2.713, 0.0], [-7.831, 13.563, 0.0], [0.0, 0.0, 29.366]], "elements": ["Hf", "Hf", "Hf", "Hf", "Hf", "Hf", "Hf", "Hf", "Hf", "Hf", "B", "B", "B", "B", "B", "B", "B", "B", "B", "B", "B", "B", "B", "B", "B", "B", "B", "B", "B", "B", "Hf", "Hf", "Hf", "Hf", "Hf", "Hf", "Hf", "Hf", "Hf", "Hf", "B", "B", "B", "B", "B", "B", "B", "B", "B", "B", "B", "B", "B", "B", "B", "B", "B", "B", "B", "B", "Hf", "Hf", "Hf", "Hf", "Hf", "Hf", "Hf", "Hf", "Hf", "Hf", "B", "B", "B", "B", "B", "B", "B", "B", "B", "B", "B", "B", "B", "B", "B", "B", "B", "B", "B", "B", "Au", "Au", "Au", "Au", "Au", "Au", "Au", "Au", "Au", "Au", "Au", "Au", "Au", "Au", "Au", "Au", "Au", "Au", "Au", "Au", "Au", "Au", "Au", "Au", "Au", "Au", "Au", "Au", "Au", "Au", "Au", "Au", "Au", "Au", "Au", "Au", "Au", "Au", "Au", "Au", "Au", "Au", "Au", "Au", "Au", "Au", "Au", "Au"], "positions_angstrom": [[-6.287, 10.846, 14.06], [-4.699, 13.568, 14.069], [-4.734, 8.12, 14.028], [-3.17, 10.833, 14.027], [-3.129, 5.428, 14.068], [-1.59, 8.123, 14.048], [-1.526, 2.738, 14.027], [0.022, 5.444, 14.059], [-7.802, 13.582, 14.046], [1.605, 2.739, 14.025], [-1.585, 11.751, 12.363], [-4.712, 11.755, 12.363], [-0.009, 9.034, 12.364], [-3.149, 9.032, 12.362], [1.575, 6.34, 12.356], [-1.566, 6.329, 12.361], [3.152, 3.629, 12.345], [0.018, 3.633, 12.347], [-3.132, 14.47, 12.36], [-6.251, 14.475, 12.353], [-4.719, 9.941, 12.348], [-3.144, 12.658, 12.357], [-3.143, 7.227, 12.354], [-1.584, 9.936, 12.347], [-1.556, 4.534, 12.363], [-0.0, 7.236, 12.361], [0.019, 1.819, 12.36], [1.582, 4.536, 12.361], [-6.263, 12.66, 12.361], [-4.684, 15.377, 12.362], [-6.27, 10.852, 10.629], [-4.698, 13.566, 10.629], [-4.706, 8.136, 10.628], [-3.141, 10.85, 10.629], [-3.133, 5.428, 10.629], [-1.57, 8.136, 10.629], [-1.56, 2.721, 10.628], [0.004, 5.432, 10.628], [0.006, 0.004, 10.628], [1.574, 2.719, 10.627], [-1.566, 11.755, 8.891], [-4.698, 11.755, 8.891], [0.0, 9.042, 8.891], [-3.132, 9.042, 8.891], [1.566, 6.33, 8.891], [-1.566, 6.33, 8.891], [3.132, 3.617, 8.891], [0.0, 3.617, 8.891], [-3.132, 14.468, 8.891], [1.566, 0.904, 8.891], [-4.698, 9.947, 8.891], [-3.132, 12.659, 8.891], [-3.132, 7.234, 8.891], [-1.566, 9.947, 8.891], [-1.566, 4.521, 8.891], [0.0, 7.234, 8.891], [0.0, 1.808, 8.891], [1.566, 4.521, 8.891], [-6.265, 12.659, 8.891], [3.132, 1.808, 8.891], [-6.265, 10.851, 7.114], [-4.698, 13.563, 7.114], [-4.698, 8.138, 7.114], [-3.132, 10.851, 7.114], [-3.132, 5.425, 7.114], [-1.566, 8.138, 7.114], [-1.566, 2.713, 7.114], [-0.0, 5.425, 7.114], [0.0, 0.0, 7.114], [1.566, 2.713, 7.114], [-1.566, 11.755, 5.5], [-4.698, 11.755, 5.5], [0.001, 9.043, 5.5], [-3.132, 9.043, 5.5], [1.567, 6.33, 5.5], [-1.566, 6.33, 5.5], [3.133, 3.617, 5.5], [0.001, 3.617, 5.5], [-3.132, 14.468, 5.5], [1.567, 0.905, 5.5], [-4.699, 9.946, 5.5], [-3.133, 12.659, 5.5], [-3.133, 7.233, 5.5], [-1.567, 9.946, 5.5], [-1.567, 4.521, 5.5], [-0.001, 7.233, 5.5], [-0.001, 1.808, 5.5], [1.566, 4.521, 5.5], [-6.265, 12.659, 5.5], [3.132, 1.808, 5.5], [1.733, 5.93, 16.403], [4.814, 6.279, 16.295], [3.161, 8.33, 16.463], [-1.655, 9.97, 16.27], [4.669, 10.606, 16.429], [1.411, 10.303, 16.405], [0.001, 12.541, 16.296], [-3.668, 14.832, 16.422], [1.847, 15.036, 16.406], [-0.941, 14.999, 16.469], [6.05, 3.938, 16.395], [7.868, 6.427, 16.273], [3.017, 4.173, 19.007], [5.38, 5.509, 18.954], [2.924, 7.093, 19.005], [0.548, 8.777, 19.036], [5.255, 8.474, 18.991], [2.9, 10.122, 18.935], [0.423, 11.69, 18.959], [-2.086, 13.284, 18.98], [2.763, 13.066, 19.006], [0.277, 14.61, 19.008], [-2.338, 16.148, 18.943], [0.005, 17.509, 19.031], [3.936, 2.731, 21.499], [6.285, 4.087, 21.499], [3.805, 5.67, 21.499], [1.325, 7.252, 21.499], [6.154, 7.026, 21.499], [3.675, 8.608, 21.499], [1.195, 10.191, 21.499], [-1.285, 11.773, 21.499], [3.544, 11.547, 21.499], [1.064, 13.129, 21.499], [-1.416, 14.712, 21.499], [0.934, 16.068, 21.499], [2.195, 5.745, 23.866], [4.545, 7.101, 23.866], [2.065, 8.684, 23.866], [-0.415, 10.266, 23.866], [4.414, 10.04, 23.866], [1.934, 11.622, 23.866], [-0.545, 13.205, 23.866], [-3.025, 14.787, 23.866], [1.804, 14.561, 23.866], [-0.676, 16.144, 23.866], [4.675, 4.162, 23.866], [7.024, 5.519, 23.866]]}, "structure_relaxed_by_DFT": {"cell_angstrom": [[4.699, 2.713, 0.0], [-7.831, 13.563, 0.0], [0.0, 0.0, 29.366]], "elements": ["Hf", "Hf", "Hf", "Hf", "Hf", "Hf", "Hf", "Hf", "Hf", "Hf", "B", "B", "B", "B", "B", "B", "B", "B", "B", "B", "B", "B", "B", "B", "B", "B", "B", "B", "B", "B", "Hf", "Hf", "Hf", "Hf", "Hf", "Hf", "Hf", "Hf", "Hf", "Hf", "B", "B", "B", "B", "B", "B", "B", "B", "B", "B", "B", "B", "B", "B", "B", "B", "B", "B", "B", "B", "Hf", "Hf", "Hf", "Hf", "Hf", "Hf", "Hf", "Hf", "Hf", "Hf", "B", "B", "B", "B", "B", "B", "B", "B", "B", "B", "B", "B", "B", "B", "B", "B", "B", "B", "B", "B", "Au", "Au", "Au", "Au", "Au", "Au", "Au", "Au", "Au", "Au", "Au", "Au", "Au", "Au", "Au", "Au", "Au", "Au", "Au", "Au", "Au", "Au", "Au", "Au", "Au", "Au", "Au", "Au", "Au", "Au", "Au", "Au", "Au", "Au", "Au", "Au", "Au", "Au", "Au", "Au", "Au", "Au", "Au", "Au", "Au", "Au", "Au", "Au"], "positions_angstrom": [[-6.295, 10.838, 14.058], [-4.7, 13.564, 14.068], [-4.746, 8.117, 14.033], [-3.177, 10.821, 14.028], [-3.134, 5.425, 14.067], [-1.601, 8.118, 14.051], [-1.52, 2.736, 14.027], [0.025, 5.444, 14.058], [-7.798, 13.583, 14.05], [1.607, 2.742, 14.032], [-1.589, 11.746, 12.371], [-4.715, 11.751, 12.376], [-0.014, 9.032, 12.375], [-3.154, 9.028, 12.37], [1.575, 6.339, 12.366], [-1.568, 6.328, 12.373], [3.153, 3.627, 12.354], [0.019, 3.632, 12.356], [-3.134, 14.469, 12.373], [-6.251, 14.474, 12.364], [-4.722, 9.937, 12.356], [-3.146, 12.655, 12.367], [-3.146, 7.224, 12.365], [-1.587, 9.933, 12.355], [-1.556, 4.532, 12.375], [-0.002, 7.235, 12.373], [0.022, 1.819, 12.369], [1.584, 4.536, 12.37], [-6.264, 12.659, 12.373], [-4.684, 15.378, 12.375], [-6.272, 10.849, 10.639], [-4.698, 13.564, 10.64], [-4.709, 8.132, 10.637], [-3.143, 10.847, 10.637], [-3.134, 5.426, 10.64], [-1.572, 8.133, 10.638], [-1.558, 2.72, 10.637], [0.004, 5.431, 10.638], [0.007, 0.002, 10.638], [1.576, 2.718, 10.637], [-1.566, 11.755, 8.891], [-4.698, 11.755, 8.891], [0.0, 9.042, 8.891], [-3.132, 9.042, 8.891], [1.566, 6.33, 8.891], [-1.566, 6.33, 8.891], [3.132, 3.617, 8.891], [0.0, 3.617, 8.891], [-3.132, 14.468, 8.891], [1.566, 0.904, 8.891], [-4.698, 9.947, 8.891], [-3.132, 12.659, 8.891], [-3.132, 7.234, 8.891], [-1.566, 9.947, 8.891], [-1.566, 4.521, 8.891], [0.0, 7.234, 8.891], [0.0, 1.808, 8.891], [1.566, 4.521, 8.891], [-6.265, 12.659, 8.891], [3.132, 1.808, 8.891], [-6.265, 10.851, 7.114], [-4.698, 13.563, 7.114], [-4.698, 8.138, 7.114], [-3.132, 10.851, 7.114], [-3.132, 5.425, 7.114], [-1.566, 8.138, 7.114], [-1.566, 2.713, 7.114], [0.0, 5.425, 7.114], [0.0, 0.0, 7.114], [1.566, 2.713, 7.114], [-1.566, 11.755, 5.5], [-4.698, 11.755, 5.5], [0.001, 9.043, 5.5], [-3.132, 9.043, 5.5], [1.567, 6.33, 5.5], [-1.566, 6.33, 5.5], [3.133, 3.617, 5.5], [0.001, 3.617, 5.5], [-3.132, 14.468, 5.5], [1.567, 0.905, 5.5], [-4.699, 9.946, 5.5], [-3.133, 12.659, 5.5], [-3.133, 7.233, 5.5], [-1.567, 9.946, 5.5], [-1.567, 4.521, 5.5], [-0.001, 7.233, 5.5], [-0.001, 1.808, 5.5], [1.566, 4.521, 5.5], [-6.265, 12.659, 5.5], [3.132, 1.808, 5.5], [1.73, 5.94, 16.362], [4.8, 6.298, 16.284], [3.143, 8.35, 16.42], [-1.671, 9.964, 16.252], [4.668, 10.607, 16.391], [1.387, 10.311, 16.388], [-0.025, 12.554, 16.284], [-3.688, 14.823, 16.387], [1.82, 15.033, 16.364], [-0.972, 15.014, 16.426], [6.039, 3.953, 16.386], [7.866, 6.428, 16.252], [3.032, 4.144, 18.952], [5.392, 5.483, 18.895], [2.938, 7.058, 18.917], [0.559, 8.759, 18.966], [5.266, 8.448, 18.918], [2.916, 10.092, 18.867], [0.427, 11.66, 18.897], [-2.079, 13.249, 18.911], [2.766, 13.034, 18.953], [0.286, 14.574, 18.919], [-2.33, 16.105, 18.87], [0.003, 17.482, 18.968], [3.934, 2.736, 21.349], [6.284, 4.093, 21.349], [3.804, 5.675, 21.349], [1.324, 7.258, 21.349], [6.153, 7.032, 21.349], [3.673, 8.614, 21.349], [1.194, 10.196, 21.349], [-1.286, 11.779, 21.349], [3.543, 11.553, 21.349], [1.063, 13.135, 21.349], [-1.417, 14.718, 21.349], [0.933, 16.074, 21.349], [2.194, 5.75, 23.716], [4.544, 7.107, 23.716], [2.064, 8.689, 23.716], [-0.416, 10.272, 23.716], [4.413, 10.046, 23.716], [1.933, 11.628, 23.716], [-0.547, 13.21, 23.716], [-3.026, 14.793, 23.716], [1.803, 14.567, 23.716], [-0.677, 16.149, 23.716], [4.674, 4.168, 23.716], [7.023, 5.524, 23.716]]}, "work_of_adhesion_is_capped": "The calculated work to part is larger than the metal's own work of cohesion, so the work of adhesion is the latter. The work to part is the interface's, and a margin of under about 0.1 J/m² doesn't settle which would break first.", "notes_on_the_results": {"warnings": ["The first layer's atoms have moved sideways against one another by 1.0 Å in rms, so that layer has turned or rearranged under the rest of the film, and the results are for that structure. In PET-MAD this placing takes 3.90 J/m² to part, against a median of 3.77 for all 16."]}, "run_times": ["search of a film's placings with PET-MAD (138 atoms): 69 s on 16 vCPUs (AMD EPYC).", "r²SCAN+rVV10 relaxation of a slab, 5 runs (48 to 138 atoms): 82 to 1,421 s each on 16 vCPUs (AMD EPYC)."]}